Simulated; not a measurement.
{"material": "amorphous Ta₇₅Ti₂₅ oxide", "family": "optical oxide films and glasses", "design": {"base": "Ta", "second": "Ti", "second_percent": 25, "third": null, "third_percent": 0, "fourth": null, "fourth_percent": 0}, "nominal_atomic_percent": {"O": 70.37, "Ta": 22.22, "Ti": 7.41}, "method": "One cell of this glass, which learned potentials quenched from the melt and DFT then relaxed. One cell's values scatter about the glass's. Springs kept the hot anions from pairing. So fast a quench leaves more disorder than a real glass has, and the composition may really crystallise or unmix. VASP then calculated the cells in r²SCAN+rVV10 at one k-point, without spin. A cell counts as relaxed if no force is over 0.15 eV/Å. A learned potential proposes how the ions follow a strain or a field, and directions in which it slides are pinned. That can leave one cell's modulus a fifth too high. The moduli are Voigt's averages, an upper bound. Neighbours are counted within 1.32 times the cation's usual distance to its three nearest anions, and their means are over the cations. The mean bond length averages each kind of bond's median. The formation energy is from the elements' crystals and molecules, whose runs had their own cutoff and k-meshes, with no correction. The electrons' responses are plain r²SCAN's. The spectrum is of independent electrons on a finer mesh, with the empty bands raised by HSE06's shift. Tauc's line is fitted where α is 30,000 to 200,000 per cm, and no gap is given where it ends well below the cells' lowest transitions. The index is at 633 nm, from ε∞ in a finite field, with that spectrum's dispersion.", "check_against_measurements": {"summary": "Against measurements on dense films and bulk glasses of oxides and oxynitrides, this method's mean error, and its root-mean-square error in a change, were: density 1% low and 5% (45 cases); Young's modulus 18% low and 21% (29 cases); index 1% high and 3% (34 cases); dielectric constant κ 3% low and 37% (76 cases); Tauc gap 13% low and 23% (31 cases, and 1 with no value). Over amorphous materials of all sorts, they were 1% high and 2% for 50 bond lengths, and 1% high and 13% for 53 coordination numbers. No formation energy or thermal conductivity was compared.", "properties": {"density": {"bar": "met", "least_change_taken_as_resolved": "12%"}, "Young's modulus": {"bar": "missed, with an error in a change of 21% (23% among films), against a bar of 11% and 64% for predicting no change", "least_change_taken_as_resolved": "26%"}, "refractive index": {"bar": "missed, with an error in a change of 4.1% among films, against a bar of 3.5% and 19% for predicting no change", "least_change_taken_as_resolved": "7%"}, "dielectric constant κ": {"bar": "missed, with an error in a change of 37% (45% among films), against a bar of 15% and 90% for predicting no change", "least_change_taken_as_resolved": "57%"}, "Tauc gap": {"bar": "missed, with an error in a change of 23%, against a bar of 9% and 39% for predicting no change", "least_change_taken_as_resolved": "26%"}, "mean bond length": {"bar": "missed, with an error in a change of 2.7% among films, against a bar of 2% and 22% for predicting no change", "least_change_taken_as_resolved": "4%"}, "mean coordination number": {"bar": "missed, with an error in a change of 13% (15% among films), against a bar of 10% and 69% for predicting no change", "least_change_taken_as_resolved": "17%"}}}, "atoms_in_the_cell": {"O": 69, "Ta": 22, "Ti": 7}, "density_g_per_cm3": 6.103, "youngs_modulus_gpa": 74.134, "mean_coordination": 5.241, "mean_bond_length_angstrom": 1.925, "formation_energy_ev_per_atom": -3.064, "static_dielectric_constant": 16.091, "refractive_index": 2.048, "tauc_gap_ev": 4.579, "bulk_modulus_gpa": 54.374, "shear_modulus_gpa": 29.123, "electronic_dielectric_constant": 4.017, "hse06_gap_between_levels_at_gamma_ev": 4.338, "failures": [], "structure_from_the_learned_potential": {"cubic_cell_side_angstrom": 11.39, "positions_angstrom": {"O": [[6.165, 1.542, 3.299], [2.06, 3.576, 6.024], [5.181, 6.76, 8.091], [3.539, 2.452, 3.951], [11.245, 10.936, 3.078], [2.574, 0.187, 2.649], [4.691, 10.788, 4.118], [11.375, 2.155, 6.646], [8.554, 10.09, 0.451], [5.859, 4.324, 6.803], [3.322, 6.356, 6.152], [9.058, 0.836, 10.262], [0.131, 4.115, 4.327], [8.946, 0.771, 7.628], [8.955, 9.553, 9.088], [10.858, 8.741, 10.889], [0.043, 11.135, 9.378], [7.192, 9.174, 4.052], [4.513, 1.231, 1.196], [8.81, 8.308, 6.446], [9.532, 6.041, 8.671], [7.525, 7.797, 0.803], [1.522, 1.291, 0.087], [1.473, 3.095, 2.382], [6.354, 11.201, 10.978], [5.659, 7.843, 5.359], [6.247, 3.0, 0.332], [8.364, 3.276, 7.558], [2.104, 7.847, 9.681], [9.642, 8.441, 2.284], [10.807, 11.088, 0.709], [8.408, 0.08, 2.744], [1.779, 8.591, 6.17], [7.637, 3.351, 4.622], [4.496, 4.6, 1.652], [9.474, 5.086, 5.774], [2.012, 10.265, 11.157], [0.23, 5.97, 10.269], [1.886, 6.819, 0.581], [8.579, 6.724, 3.892], [5.355, 7.391, 2.583], [5.699, 9.858, 1.935], [6.485, 1.698, 9.217], [6.388, 5.308, 10.799], [2.485, 5.524, 3.827], [1.905, 1.976, 8.742], [4.332, 2.967, 10.146], [10.328, 5.721, 2.385], [5.474, 8.534, 10.65], [0.334, 6.95, 4.681], [8.546, 3.506, 10.244], [10.966, 3.735, 8.654], [5.298, 5.299, 4.451], [11.189, 10.633, 6.344], [11.074, 3.604, 11.378], [11.106, 8.314, 8.085], [2.463, 4.282, 11.256], [7.289, 5.338, 2.048], [7.248, 6.244, 6.26], [9.038, 5.61, 0.189], [2.018, 4.91, 8.523], [2.184, 10.498, 8.237], [3.372, 8.37, 3.939], [3.883, 0.38, 9.925], [1.244, 9.168, 1.798], [4.126, 5.988, 10.343], [7.536, 7.463, 9.136], [8.44, 2.892, 1.874], [9.301, 1.347, 4.749]], "Ta": [[2.274, 7.272, 4.912], [9.27, 7.864, 8.211], [4.264, 0.966, 3.065], [5.923, 6.906, 9.804], [5.216, 6.039, 6.296], [7.749, 4.324, 6.187], [5.211, 1.363, 10.798], [6.651, 9.536, 0.407], [10.208, 0.832, 6.281], [8.242, 1.994, 9.031], [9.946, 10.529, 10.354], [1.248, 8.478, 11.371], [5.271, 8.998, 3.706], [10.206, 4.825, 10.074], [10.48, 5.649, 4.257], [7.969, 1.873, 3.351], [9.745, 10.321, 2.148], [2.045, 3.761, 4.084], [1.222, 3.366, 7.75], [1.995, 0.268, 9.744], [8.741, 6.736, 1.801], [2.183, 6.001, 10.161]], "Ti": [[5.513, 5.62, 2.719], [4.642, 4.356, 11.222], [1.273, 3.068, 0.577], [0.884, 9.541, 7.387], [7.678, 4.048, 0.526], [7.666, 7.784, 5.127], [1.208, 10.968, 1.666]]}}, "structure_relaxed_by_dft": {"cubic_cell_side_angstrom": 11.383, "positions_angstrom": {"O": [[6.16, 1.604, 3.33], [2.05, 3.595, 6.018], [5.187, 6.735, 8.108], [3.52, 2.445, 3.951], [11.204, 10.941, 3.105], [2.584, 0.166, 2.647], [4.715, 10.794, 4.137], [11.373, 2.131, 6.646], [8.543, 10.065, 0.457], [5.897, 4.329, 6.789], [3.34, 6.389, 6.122], [9.03, 0.84, 10.284], [0.113, 4.118, 4.318], [8.951, 0.749, 7.632], [8.95, 9.551, 9.066], [10.818, 8.72, 10.885], [0.026, 11.159, 9.405], [7.217, 9.198, 4.057], [4.526, 1.225, 1.199], [8.836, 8.352, 6.419], [9.51, 6.03, 8.655], [7.5, 7.751, 0.718], [1.513, 1.294, 0.088], [1.45, 3.062, 2.382], [6.365, 11.187, 10.972], [5.678, 7.858, 5.358], [6.268, 2.956, 0.318], [8.383, 3.266, 7.532], [2.107, 7.847, 9.724], [9.574, 8.435, 2.294], [10.792, 11.064, 0.731], [8.364, 0.118, 2.702], [1.8, 8.601, 6.13], [7.73, 3.45, 4.568], [4.511, 4.581, 1.655], [9.514, 5.181, 5.826], [1.968, 10.245, 11.193], [0.219, 5.99, 10.242], [1.866, 6.784, 0.615], [8.535, 6.699, 3.881], [5.413, 7.377, 2.592], [5.682, 9.845, 1.928], [6.479, 1.681, 9.186], [6.389, 5.281, 10.795], [2.496, 5.52, 3.801], [1.888, 1.95, 8.752], [4.328, 2.963, 10.138], [10.314, 5.747, 2.366], [5.427, 8.551, 10.628], [0.342, 6.964, 4.653], [8.547, 3.505, 10.222], [10.952, 3.725, 8.648], [5.323, 5.305, 4.456], [11.166, 10.598, 6.323], [11.064, 3.616, 11.372], [11.115, 8.287, 8.072], [2.46, 4.272, 11.261], [7.293, 5.31, 2.027], [7.259, 6.278, 6.289], [9.032, 5.6, 0.174], [2.01, 4.893, 8.544], [2.156, 10.453, 8.258], [3.398, 8.373, 3.892], [3.875, 0.367, 9.939], [1.199, 9.131, 1.841], [4.13, 5.993, 10.363], [7.533, 7.469, 9.123], [8.481, 2.906, 1.845], [9.266, 1.33, 4.736]], "Ta": [[2.288, 7.277, 4.864], [9.265, 7.863, 8.189], [4.27, 0.969, 3.07], [5.93, 6.905, 9.826], [5.236, 6.049, 6.304], [7.79, 4.361, 6.185], [5.227, 1.356, 10.788], [6.637, 9.506, 0.392], [10.195, 0.813, 6.263], [8.244, 1.983, 9.015], [9.921, 10.522, 10.359], [1.215, 8.447, 0.007], [5.293, 9.007, 3.702], [10.187, 4.828, 10.058], [10.471, 5.668, 4.253], [7.971, 1.913, 3.341], [9.699, 10.319, 2.161], [2.03, 3.76, 4.078], [1.213, 3.348, 7.75], [1.981, 0.255, 9.76], [8.719, 6.724, 1.797], [2.175, 5.983, 10.18]], "Ti": [[5.536, 5.604, 2.724], [4.647, 4.352, 11.216], [1.261, 3.058, 0.58], [0.886, 9.52, 7.352], [7.689, 4.029, 0.517], [7.677, 7.8, 5.127], [1.186, 10.935, 1.704]]}}, "run_times": ["melt and quench on the learned potential PET-MAD-S 1.6 (with VASP's single points, to correct its pressure), 6 runs (98 to 101 atoms): 7,292 to 8,422 s each on 4 vCPUs (AMD EPYC, Intel Xeon).", "r²SCAN+rVV10 relaxation in VASP, 6 runs (98 to 101 atoms): 774 to 6,377 s each on 16 vCPUs (AMD EPYC).", "r²SCAN response to a field in VASP, 4 runs (98 to 101 atoms): 1,862 to 3,033 s each on 16 vCPUs (AMD EPYC).", "r²SCAN+rVV10 force constants in VASP, 4 runs (98 to 101 atoms): 597 to 1,219 s each on 16 vCPUs (AMD EPYC, Intel Xeon).", "r²SCAN+rVV10 elastic constants in VASP, 6 runs (98 to 101 atoms): 972 to 1,801 s each on 16 vCPUs (AMD EPYC, Intel Xeon).", "HSE06 levels in VASP, 4 runs (98 to 101 atoms): 188 to 544 s each on 16 vCPUs (AMD EPYC, Intel Xeon).", "r²SCAN optical spectrum in VASP, 4 runs (98 to 101 atoms): 633 to 989 s each on 16 vCPUs (AMD EPYC, Intel Xeon)."]}